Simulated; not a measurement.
{"material": "amorphous SmYO₃ on 4H-SiC", "family": "amorphous insulators on GaN and silicon carbide", "design": {"channel": "4H-SiC", "host": "Y", "guest": "Sm", "share": 0.5, "nitrogen": 0}, "what": "one cell of amorphous SmYO₃", "formula": "Sm19Y19O57", "method": "Quenched from the melt with the learned potential PET-MAD, which also gave the vibrations, and relaxed with its cell in r²SCAN (our DFT code). The gap with vibrations is from one snapshot, so its difference from the gap at rest is noisy. A gap is at Γ. It passes over one filled level for every 20 anions, and up to as many empty ones that are spread over fewer than ten atoms. The optical permittivity is from r²SCAN in VASP.", "check_against_measurements": {"summary": "Barriers for holes were compared with 18 photoemission values from three groups, mostly of simple oxides on GaN. A change of insulator within one group's values was 0.63 eV off, against 1.03 eV for predicting no change, but among the metal oxides alone it was hardly better than predicting no change. Barriers for electrons failed the same check (1.6 eV off, no better than no change), and oxynitrides, the interface's own dipole and the other properties are unchecked.", "properties": {"barrier for holes": {"bar": "missed, with an error in a change of 0.63 eV, where 0.5 was allowed and predicting no change gives 1.03", "least_change_taken_as_resolved": "0.65 eV"}}, "failed": {"barrier for electrons": "an error in a change of 1.63 eV, against a bar of 0.50 and 1.60 for predicting no change"}}, "known_limit": "Against 12 measured cases on GaN and SiC, ten of this method's conduction edges were within about 0.8 eV, as often high as low. MgO's was about 3 eV too low, and that of an oxide of Al and Ti 1.5 eV too high. So a change in the barrier for electrons between insulators was no better than predicting none. Where our DFT code holds a lanthanide's 4f shell in the core, it uses pslibrary's PAW files with an added f projector. That projector was set by agreement with VASP, so a repeat in VASP isn't wholly independent.", "caveats": ["The learned potential treated Sm as Y. DFT has Sm with its 4f shell in the core, so the edges leave out any 4f levels.", "By our own rule, a cell is partly crystallised if its cations' strongest Bragg peak is over half a perfect crystal's. Glassy ones have 0.15 to 0.4 of it, and some lie between.", "The hybrid's gaps of these glasses can miss those of real films by about 2 eV either way. Silica's is 9.9 eV against a measured 8.9 (Afanas'ev and Stesmans, 2000), and MgO's barriers on GaN are 2.3 eV for holes and 0.1 for electrons, against a measured 1.2 and 2.8 (Supardan and colleagues, 2019)."], "quench_ps": 13.8, "partly_crystallised": true, "density_g_cm3": 6.149, "optical_permittivity_zz": 3.973, "gap_ev": {"r2scan": 3.798, "hse06": 4.748, "dielectric_dependent_pbe0": 5.494, "dielectric_dependent_pbe0_with_vibrations": 5.235}, "cations": {"Sm": {"anions_around": 6.263, "median_bond_angstrom": 2.34}, "Y": {"anions_around": 6.053, "median_bond_angstrom": 2.289}}, "largest_force_left_ev_angstrom": 0.015, "structure_from_learned_potential": {"lattice_angstrom": [[11.271, 0.0, 0.0], [0.0, 11.271, 0.0], [0.0, 0.0, 11.271]], "sites_fractional": [["Sm", 0.8215, 0.3271, 0.9415], ["O", 0.6812, 0.462, 0.9384], ["Sm", 0.6482, 0.6288, 0.8276], ["Sm", 0.979, 0.7471, 0.4078], ["O", 0.182, 0.8415, 0.3239], ["Sm", 0.9355, 0.795, 0.7122], ["Sm", 0.375, 0.0307, 0.8002], ["O", 0.3974, 0.8866, 0.473], ["O", 0.9372, 0.4132, 0.7885], ["Y", 0.7847, 0.0012, 0.465], ["O", 0.6613, 0.8216, 0.8874], ["O", 0.115, 0.619, 0.4739], ["O", 0.4818, 0.0298, 0.9627], ["Y", 0.5062, 0.0366, 0.3371], ["O", 0.6311, 0.8895, 0.4124], ["Sm", 0.7127, 0.0032, 0.8037], ["O", 0.1092, 0.9743, 0.1044], ["Sm", 0.1186, 0.0398, 0.6285], ["O", 0.6893, 0.1084, 0.3139], ["O", 0.2331, 0.1452, 0.9313], ["O", 0.9487, 0.433, 0.0523], ["Y", 0.8828, 0.2685, 0.6738], ["O", 0.2264, 0.4089, 0.1471], ["Y", 0.3344, 0.5235, 0.0293], ["Sm", 0.7456, 0.5618, 0.5168], ["Y", 0.5377, 0.8505, 0.6067], ["O", 0.328, 0.6642, 0.6574], ["Y", 0.2567, 0.7535, 0.8186], ["O", 0.3725, 0.3684, 0.6472], ["O", 0.5987, 0.6499, 0.629], ["O", 0.8187, 0.1915, 0.5012], ["Y", 0.6167, 0.5311, 0.1105], ["O", 0.842, 0.6618, 0.8361], ["O", 0.3503, 0.6372, 0.4196], ["Sm", 0.0333, 0.5206, 0.6165], ["O", 0.0011, 0.1326, 0.7402], ["O", 0.88, 0.4201, 0.5265], ["O", 0.4599, 0.1559, 0.1751], ["Y", 0.1915, 0.5377, 0.3114], ["Y", 0.2391, 0.7676, 0.5217], ["O", 0.0338, 0.6554, 0.2402], ["O", 0.0323, 0.4071, 0.2944], ["Sm", 0.5314, 0.2217, 0.0074], ["O", 0.7123, 0.2015, 0.0415], ["O", 0.1821, 0.9286, 0.7785], ["Sm", 0.1459, 0.7801, 0.1275], ["O", 0.9614, 0.17, 0.263], ["O", 0.4447, 0.2471, 0.8348], ["Y", 0.5435, 0.2476, 0.6688], ["O", 0.5486, 0.0459, 0.6835], ["O", 0.8937, 0.6652, 0.5785], ["O", 0.2997, 0.8351, 0.9989], ["Sm", 0.8889, 0.5273, 0.2191], ["O", 0.1094, 0.3395, 0.5843], ["O", 0.6115, 0.4039, 0.5467], ["O", 0.2864, 0.6472, 0.1716], ["O", 0.4786, 0.205, 0.4412], ["Sm", 0.2595, 0.3033, 0.7978], ["O", 0.317, 0.4056, 0.3952], ["Y", 0.4282, 0.5309, 0.5596], ["O", 0.0537, 0.8686, 0.5567], ["O", 0.0842, 0.6636, 0.7461], ["O", 0.4683, 0.397, 0.098], ["O", 0.493, 0.6313, 0.9598], ["Y", 0.0905, 0.0201, 0.2998], ["Y", 0.0705, 0.2865, 0.1349], ["O", 0.7258, 0.2166, 0.7737], ["Sm", 0.6688, 0.2898, 0.3941], ["Y", 0.0535, 0.0444, 0.9171], ["O", 0.2113, 0.4788, 0.8872], ["Sm", 0.8146, 0.0912, 0.1564], ["O", 0.7546, 0.9142, 0.1132], ["Sm", 0.2801, 0.2573, 0.5108], ["Sm", 0.9897, 0.2799, 0.4256], ["O", 0.1253, 0.1317, 0.4566], ["O", 0.4346, 0.9238, 0.1923], ["Sm", 0.714, 0.7908, 0.2556], ["O", 0.4301, 0.847, 0.7774], ["O", 0.8946, 0.934, 0.8629], ["O", 0.9027, 0.92, 0.3356], ["O", 0.7117, 0.4267, 0.265], ["O", 0.0341, 0.7305, 0.9838], ["O", 0.2802, 0.1431, 0.6688], ["Y", 0.3095, 0.0388, 0.0897], ["O", 0.7641, 0.9137, 0.6417], ["O", 0.5528, 0.7034, 0.1947], ["O", 0.8068, 0.6555, 0.3588], ["Y", 0.3965, 0.7645, 0.2899], ["Y", 0.8421, 0.7895, 0.9878], ["Sm", 0.5, 0.8311, 0.0058], ["O", 0.7773, 0.651, 0.1122], ["Y", 0.3609, 0.3047, 0.2377], ["O", 0.2192, 0.1642, 0.2216], ["O", 0.9526, 0.1789, 0.0132], ["Y", 0.0159, 0.5547, 0.9032]]}, "structure_after_r2scan": {"lattice_angstrom": [[11.145, -0.031, -0.125], [-0.031, 11.234, 0.053], [-0.125, 0.053, 11.775]], "sites_fractional": [["Sm", 0.8353, 0.3131, 0.9371], ["O", 0.6703, 0.4283, 0.9625], ["Sm", 0.6332, 0.6208, 0.8264], ["Sm", 0.989, 0.7496, 0.4093], ["O", 0.1857, 0.8415, 0.3291], ["Sm", 0.9289, 0.8093, 0.7142], ["Sm", 0.3646, 0.0121, 0.8041], ["O", 0.4083, 0.9052, 0.4503], ["O", 0.9375, 0.417, 0.7906], ["Y", 0.7958, 0.9982, 0.458], ["O", 0.641, 0.8138, 0.8798], ["O", 0.1278, 0.6214, 0.4676], ["O", 0.4992, 0.0271, 0.952], ["Y", 0.5101, 0.0381, 0.3212], ["O", 0.6359, 0.8904, 0.4052], ["Sm", 0.6888, 0.0211, 0.8477], ["O", 0.1204, 0.9809, 0.1066], ["Sm", 0.1019, 0.0532, 0.637], ["O", 0.6977, 0.1086, 0.3129], ["O", 0.2344, 0.1384, 0.9247], ["O", 0.956, 0.4309, 0.0538], ["Y", 0.8818, 0.2798, 0.6729], ["O", 0.2315, 0.4122, 0.1573], ["Y", 0.3273, 0.5241, 0.0364], ["Sm", 0.7488, 0.5688, 0.5248], ["Y", 0.5512, 0.869, 0.5925], ["O", 0.2797, 0.6201, 0.6536], ["Y", 0.243, 0.7436, 0.8022], ["O", 0.3754, 0.3588, 0.6454], ["O", 0.5838, 0.6542, 0.6326], ["O", 0.8338, 0.1818, 0.5081], ["Y", 0.6147, 0.5304, 0.1147], ["O", 0.8293, 0.6583, 0.8402], ["O", 0.3657, 0.6499, 0.43], ["Sm", 0.0662, 0.5314, 0.6227], ["O", 0.9985, 0.1523, 0.7651], ["O", 0.8832, 0.4198, 0.5271], ["O", 0.4662, 0.1612, 0.1632], ["Y", 0.1988, 0.5423, 0.3122], ["Y", 0.2578, 0.7846, 0.524], ["O", 0.0401, 0.6578, 0.2407], ["O", 0.0425, 0.4097, 0.2966], ["Sm", 0.5419, 0.2462, 0.0027], ["O", 0.719, 0.1583, 0.004], ["O", 0.1394, 0.9229, 0.7852], ["Sm", 0.1476, 0.7832, 0.1268], ["O", 0.97, 0.1716, 0.2672], ["O", 0.4424, 0.2591, 0.8388], ["Y", 0.5457, 0.2495, 0.6858], ["O", 0.5438, 0.0451, 0.6963], ["O", 0.9074, 0.6661, 0.582], ["O", 0.3118, 0.8424, 0.96], ["Sm", 0.8923, 0.524, 0.2175], ["O", 0.1126, 0.3234, 0.6021], ["O", 0.6136, 0.3965, 0.558], ["O", 0.2956, 0.6535, 0.1735], ["O", 0.4792, 0.2072, 0.4106], ["Sm", 0.2455, 0.3031, 0.7903], ["O", 0.317, 0.4078, 0.4011], ["Y", 0.4207, 0.5274, 0.5628], ["O", 0.0584, 0.8736, 0.5559], ["O", 0.0696, 0.6676, 0.7627], ["O", 0.4647, 0.4041, 0.1089], ["O", 0.4929, 0.6231, 0.9686], ["Y", 0.1045, 0.0237, 0.2987], ["Y", 0.0754, 0.2886, 0.1456], ["O", 0.7235, 0.2288, 0.7709], ["Sm", 0.6766, 0.2905, 0.4021], ["Y", 0.0498, 0.0419, 0.9206], ["O", 0.2057, 0.4875, 0.8931], ["Sm", 0.8208, 0.0817, 0.1569], ["O", 0.734, 0.9074, 0.1003], ["Sm", 0.2971, 0.2412, 0.5074], ["Sm", 0.9999, 0.2826, 0.4311], ["O", 0.1341, 0.125, 0.4555], ["O", 0.4201, 0.925, 0.1858], ["Sm", 0.7231, 0.7904, 0.2556], ["O", 0.367, 0.8468, 0.686], ["O", 0.879, 0.9392, 0.8748], ["O", 0.9029, 0.9232, 0.3185], ["O", 0.7079, 0.4203, 0.2619], ["O", 0.0203, 0.7286, 0.994], ["O", 0.2802, 0.1339, 0.6732], ["Y", 0.3144, 0.0535, 0.083], ["O", 0.7602, 0.9106, 0.6231], ["O", 0.5514, 0.7045, 0.1984], ["O", 0.8114, 0.6485, 0.3615], ["Y", 0.4013, 0.7703, 0.2966], ["Y", 0.8306, 0.7848, 0.9826], ["Sm", 0.5063, 0.8256, 0.0264], ["O", 0.7742, 0.6503, 0.1106], ["Y", 0.3729, 0.3064, 0.2451], ["O", 0.23, 0.1662, 0.2233], ["O", 0.9617, 0.1765, 0.0287], ["Y", 0.0075, 0.5559, 0.9062]]}, "run_times": ["r²SCAN and HSE06 on the channel's crystal in our DFT code (8 atoms): 8 s on 16 vCPUs (Intel Xeon).", "melt, quench and vibrations of the glass with PET-MAD, 6 runs (95 atoms): 977 to 1,296 s each on 4 vCPUs (AMD EPYC, Intel Xeon).", "r²SCAN relaxation of the glass in our DFT code, 6 runs (95 atoms): 99 to 874 s each on 16 vCPUs (AMD EPYC, Intel Xeon).", "levels of the glass in our DFT code, once with HSE06 and twice with dielectric-dependent PBE0, 6 runs (95 atoms): 330 to 660 s each on 16 vCPUs (Intel Xeon).", "melt and quench of the insulator on the channel with PET-MAD, 10 runs (270 atoms): 1,157 to 1,485 s each on 16 vCPUs (AMD EPYC).", "r²SCAN relaxation of the stack in our DFT code, 10 runs (366 atoms): 312 to 832 s each on 16 vCPUs (Intel Xeon)."]}